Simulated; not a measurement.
{"formula": "Sr2GeO4", "space_group": "Fddd", "property": "point defect", "of": {"defect": "Al on Ge's site"}, "method": {"name": "r²SCAN supercell at one k-point, searched from several starting structures in PBEsol, relaxed in VASP, given its energies by single points in our DFT code, corrected for its size, and set against HSE06's band edges", "program": "VASP 6.6.1 for the supercells' structures, with our DFT code for their energies, our DFT code for the band edges and the permittivity, and pydefect 0.10.1 for the correction", "known_error": "Twenty-four acceptors' levels were 0.26 eV from measured ones on average, and mostly too deep, and localised holes were up to 0.8 eV too deep; formation energies were 0.5 eV off for Schottky and Frenkel pairs, nearly all in halides, and a like calculation of neutral oxygen vacancies was 0.8 eV off. All those tests but the oxygen vacancies' had VASP's energies for the supercells, and not our DFT code's. The cells weren't relaxed again in our DFT code, which would usually change the energies only slightly. A capture's relaxation and emission peak are more sensitive to that."}, "notes": ["Charges from +1 to −1 were calculated, in a supercell of 56 atoms whose images lie 10.5 Å apart. There, at one mean-value k-point, away from Γ, VASP relaxed ten defect structures with PBEsol, and then, with r²SCAN, the best at each charge that the defect held. A relaxation stops, often at its first step in the second functional, once it is predicted to gain under 4 meV more in the first or 8 meV in the second, and that gain is counted. One that runs out of steps may have up to 50 meV left. The size correction (after Kumagai and Oba) uses a static permittivity of 7.5 to 9.4 by axis.", "This Al has no valence electron left to give once the defect's charge is −1, so at +1 the further holes are on the host's atoms. Only the nearest neighbours are listed, so longer bonds may be left out. HSE06 often makes so wide a gap too narrow, by a few tenths of an eV or, in the widest, by over 2 eV, so levels may lie further from one edge or both than is given, and one just inside the true gap may be missed. The edges' error also passes into the formation energies of charged states, and of those with a shallow or localised carrier.", "The remaining notes are on the crystal's structure and ground state.", "The gap in r²SCAN is typically 20 to 30% too narrow, by our tests."], "structure": {"origin_choice": 2, "cell": {"a": 6.574, "b": 10.463, "c": 13.05}, "sites": [["Sr", "16f", 0.125, 0.439, 0.125], ["Ge", "8a", 0.125, 0.125, 0.125], ["O", "32h", 0.0327, 0.2689, 0.4441]], "relaxed_in": "r²SCAN", "starting_structure": "a calculated one from the Alexandria database"}, "values": {"host_band_gap_eV": 5.23, "stable_charges": [1, 0, -1], "transition_levels": [{"charges": "+1/0", "above_valence_band_eV": null, "below_conduction_band_eV": null}, {"charges": "0/-1", "above_valence_band_eV": 1.98, "below_conduction_band_eV": 3.26, "kind": "hole localised at the defect"}], "formation_energy_with_fermi_level_at_valence_band_top_eV": {"+1": null, "0": 1.18, "-1": 3.16}, "formation_energy_with_fermi_level_in_mid_gap_eV": 0.54, "growth_for_these_energies": {"favours_the_defect": "most", "chemical_potentials_from_elements_at_0_K_eV": {"Al": -7.0, "Ge": -4.77}, "in_equilibrium_with": ["O₂ gas at 1000 K and 1 bar", "solid Sr₃GeO₅ from the Materials Project", "solid Sr₃Al₄O₉ (structure by analogy)"]}, "unpaired_electrons": {"+1": null, "0": 1, "-1": 0}, "capture_of_a_carrier": {"charge_before": 0, "captures": "electron", "zero_phonon_line_eV": 3.26, "relaxation_energy_eV": 1.25, "mean_phonon_energy_meV": 52, "huang_rhys_factor": 23.8, "classical_barrier_to_nonradiative_capture_eV": 0.81, "emission_peak_if_radiative_eV": 2.01, "emission_width_at_300_K_eV": 0.69}}, "ground_state": {"method": "r²SCAN", "program": "our DFT code", "energy_above_hull_meV_per_atom": 22, "magnetic_order": "none"}, "notes_on_the_results": {"notes": ["Aligned by the mean electrostatic potential, HSE06's valence-band top lies 0.80 eV below r²SCAN's, and its conduction-band bottom 0.27 eV above r²SCAN's, whose gap is 4.17 eV with the supercell's settings. Unless it is said below, a deep level stays put while those edges move, so its depth changes by that edge's shift.", "The formation energies and levels are from single points in our DFT code with r²SCAN, at the same k-point, on the structures that VASP relaxed: the perfect cell's and the defect's at charges of +1, 0 and −1, and also as the trapped hole distorts it. The elements' energies are our DFT code's too, as the chemical potentials are. The structures, the spins, the orbitals that decide which states count and the relaxation that follows a capture are VASP's. So are r²SCAN's own gap and band edges above, and the energy by which the perfect crystal traps a carrier, which therefore compares only roughly with the energies here.", "The level (+1/0) isn't settled, since if the localised hole comes out too deep, it comes out too near the valence band. At the level (0/−1) the hole is localised on a pair of O that were 2.87 Å apart. Its energy is taken from the orbital that it empties, in the distorted cell with that orbital filled, since r²SCAN would spread it out, and moves with the valence-band top from r²SCAN to HSE06.", "At a charge of −1, it has 4 O at 1.78 Å, where Ge had 4 O at 1.77 Å. At a charge of +1, it has 4 O at 1.69 to 1.81 Å, where Ge had 4 O at 1.77 Å, and lies 0.3 Å off the site, and two O have formed a bond of 1.55 Å. At a charge of 0 the defect has the localised hole. It is shared by two O, which close from 2.87 to 2.52 Å and hold 46% of its orbital each.", "At a charge of 0 the defect can capture an electron from the conduction-band bottom, which frees 3.26 eV. The atoms then move, by 2.7 amu^½ Å in mass-weighted distance, and give 1.25 eV to phonons, so the emission peaks at 2.01 eV. Of that relaxation, 0.43 eV is the correction for the cell's size, mostly for the ions' polarisation beyond it. The motion and its forces are only those within the cell. By the forces that set off that motion, the phonons' mean energy is 52 meV, and so the Huang–Rhys factor is 24. That makes the band 0.60 eV wide at half its height in the cold, and 0.69 eV at 300 K. The two states' parabolas cross 0.81 eV up, which is the classical barrier to capture without light. Any error in HSE06's gap passes into these energies. Stiff modes rule the phonons' mean energy, so the Huang–Rhys factor is a lower bound. In our tests in GaN, this method's emission peaks were 0.15 to 0.9 eV too low.", "By this method a hole also traps itself in the perfect crystal, by 0.73 eV, so no more than the rest of its depth binds it to the defect.", "O₂ is taken as no richer than at 1000 K and 1 bar, and all else is at 0 K. With the Fermi level less than 2.07 eV below the conduction-band bottom its energy is below zero, so it would form until it had pushed the Fermi level back.", "With two or more holes, this defect may have a lower structure than the search found, since two O atoms can then bond, and not every pair was tried. So the values that this is likeliest to change aren't given, and the others are for the structures that were found.", "The remaining notes are on the crystal's structure and ground state.", "The crystal lies 22 meV per atom above another structure of this formula, one from the Materials Project in space group Pna2_1."]}, "run_times": {"this_property": ["Our DFT code, r²SCAN single point (14 atoms, 45 k-points): 10 s on 4 vCPUs (AMD EPYC).", "Our DFT code, HSE06 single point with band energies (14 atoms, 3×3×3 k-mesh, bands at 2 k-points): 27 s on 16 vCPUs (AMD EPYC).", "Our DFT code, r²SCAN single point with band energies (14 atoms, 5×5×5 k-mesh, bands at 4 k-points): 11 s on 4 vCPUs (AMD EPYC).", "Our DFT code, r²SCAN DFPT Γ-point phonons, permittivity and Born charges with their ground state (14 atoms, 45 k-points, further k-points of its own for the field's response): 28 s on 16 vCPUs (AMD EPYC).", "pydefect, finite-size charge corrections, 15 runs: 2 to 3 s each on 4 vCPUs (AMD EPYC), summing to 42 s.", "Our DFT code, r²SCAN single point, 5 runs (56 atoms, 1 k-point): from 22 s to 1.9 min (spin-polarised) on 4 vCPUs (Intel Xeon), summing to 4.4 min.", "Our DFT code, r²SCAN single point with band energies (14 atoms, 5×5×5 k-mesh, bands at 14 k-points): 37 s on 4 vCPUs (Intel Xeon).", "Its runs, timed or not, include those on the perfect crystal, and any on an element, but not those behind its hull of competing phases."]}}